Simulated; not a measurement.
{"formula": "CsAlF4", "space_group": "P-62m", "property": "relaxed structure and formation energy", "method": {"name": "r²SCAN", "program": "dft", "known_error": "On oxides and halides in our tests, it missed measured formation enthalpies by 0.07 eV per atom and volumes by 1% on average. Its competing phases and elements may have used any of our builds. Put on one zero, their energies agreed within 0.13 meV per atom in nine of ten, but about one magnetic run in fifty ended in another state."}, "notes": ["A learned potential took the relaxation's first steps, and DFT finished it. No distortion of lower symmetry was looked for, except any that an order of spins or orbitals brings, so the crystal may be unstable against one.", "The hull is built from a list of measured and predicted phases of these elements, in the same method. Most of those were relaxed by a learned potential and then loosely by DFT, which in a few left the potential's cell as it was.", "A label such as F1 counts that element's sites, in the structure's order.", "The formation energy is relative to bcc Cs, fcc Al and F₂ molecules.", "The gap of a halide in r²SCAN is typically 25 to 35% too narrow, by our tests."], "values": {"formation_energy_eV_per_atom": -3.653, "energy_above_hull_meV_per_atom": 0, "cohesive_energy_eV_per_atom": 4.95, "band_gap_eV": 8.07, "gap_is_direct": false, "least_direct_gap_eV": 8.11, "density_g_per_cm3": 4.07, "volume_Å3_per_atom": 16.03, "magnetic_order": "none", "dimensions_of_bonding": 3, "is_polar": false, "nearest_neighbours_Å": {"Al–F": 1.75, "Cs–F": 3.12}, "neighbours": {"Cs": "11 F at 3.12 to 3.41 Å [2 more F at 3.53 Å]", "Al": "6 F (2 at 1.75, 2 at 1.83 and 2 at 1.86 Å) [AlF₆ octahedron, angles 87 to 95°]", "F1": "2 Al at 1.86 Å (175° apart) and 1 Cs at 3.41 Å", "F2": "2 Al at 1.83 Å (153° apart) and 2 Cs at 3.21 Å", "F3": "1 Al at 1.75 Å and 4 Cs (2 at 3.12 and 2 at 3.15 Å)"}, "shortest_distances_of_other_pairs_Å": {"Al–Al": 3.56, "Cs–Cs": 3.72, "Cs–Al": 3.82}, "lowest_mixture_of_other_formulas": [{"formula": "Cs3Al2F9", "space_group": "P6_3/mmc", "share_of_atoms": 0.778, "formation_energy_eV_per_atom": -3.572}, {"formula": "AlF3", "space_group": "R-3c", "share_of_atoms": 0.222, "formation_energy_eV_per_atom": -3.87, "structure_is_from": "the Materials Project"}], "energy_above_that_mixture_meV_per_atom": -15}, "measured": ["Measured at an unlisted temperature: a = 9.500 Å and c = 3.713 Å (Zeitschrift für Naturforschung B 34, 131, 1979; COD 7221224). The relaxed volume is 0.6% smaller. In the measured cell, the relaxed fractional coordinates put every atom within 0.03 Å of its measured place.", "Measured: volume 16.12 Å³/atom (diffraction)."], "structure": {"cell": {"a": 9.467, "c": 3.717}, "sites": [["Cs", "3f", 0.4305, 0, 0], ["Al", "3g", 0.7828, 0, 0.5], ["F", "3f", 0.7908, 0, 0], ["F", "3g", 0.1546, 0, 0.5], ["F", "6k", 0.1572, 0.7357, 0.5]], "relaxed_in": "r²SCAN", "before_relaxation": {"source": "a measured one from the Crystallography Open Database", "space_group": "P-62m", "cell": {"a": 9.5, "c": 3.713}, "sites": [["Cs", "3f", 0.4306, 0, 0], ["Al", "3g", 0.785, 0, 0.5], ["F", "3f", 0.7932, 0, 0], ["F", "3g", 0.1542, 0, 0.5], ["F", "6k", 0.1565, 0.7374, 0.5]]}}, "notes_on_the_results": {"notes": ["Through its 6 F, Al shares corners with 4 Al (Al–F–Al 153 to 175°). That count leaves out Cs.", "Another structure of this formula, a measured one (COD 1000107) in space group Pnma, lies 5 meV per atom above the crystal, which counts as a tie, and its volume is about 9% larger.", "The relaxed crystal is itself among the listed phases, one from the Materials Project, and the Materials Project or the COD lists a sample in its space group.", "No moments survive from a start with parallel spins.", "The band gap is indirect, from K to Γ. The least direct gap lies at Γ."]}, "run_times": {"relaxation_and_ground_state": ["r²SCAN single point, 2 runs (18 atoms): 18 s (160 k-points) and 19 s (54 k-points, spin-polarised) on 4 vCPUs (AMD EPYC).", "r²SCAN relaxation (18 atoms, 54 k-points, 5 steps): 18 s on 4 vCPUs (AMD EPYC).", "r²SCAN single point with band energies (18 atoms, 54 k-points, bands at 54 k-points): 13 s on 16 vCPUs (AMD EPYC).", "r²SCAN single point with band energies (18 atoms, 54 k-points, bands at 23 k-points): 19 s on 4 vCPUs (AMD EPYC).", "Together these used 8.4 vCPU-minutes."]}}